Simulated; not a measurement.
{"formula": "C12H16Cl2CuN4O8", "space_group": "P-1", "property": "Bader charges", "method": {"name": "r²SCAN+rVV10, with Bader's analysis of the density", "program": "our DFT code", "known_error": "In our tests on over 100 crystals, our DFT code's and VASP's mean charges of an element differed by 0.01 e in the median, and by about 0.3 e at most, in perchlorates, where our DFT code's match a calculation with all the electrons."}, "notes": ["Sites are numbered by element in the order of the structure's list, and are given only where an element's atoms differ by 0.05 e or more.", "A Bader charge is not an oxidation state: in a salt it's usually smaller, and in an alloy it also counts how the atoms share the space.", "Our own script averages the atoms' charges, and gives any maximum of the density on a bond between two like atoms of a non-metal or metalloid to those atoms.", "The remaining notes are on the crystal's structure and ground state.", "Without a U, the gap in r²SCAN+rVV10 of a compound with moments on an open d shell can be several times too narrow.", "r²SCAN+rVV10 can choose the wrong magnetic order, or give one to a crystal that really has none."], "caution": "The crystal's structure or ground state is in some doubt; see the notes after the results.", "values": {"mean_charges_e": {"N": -1.23, "H": 0.18, "Cu": 1.11, "C": 0.22, "O": -1.06, "Cl": 3.32}, "charges_of_unlike_sites_e": {"N1": -1.33, "N2": -1.12, "H1": 0.1, "H2": 0.45, "H3": 0.12, "H4": 0.1, "H5": 0.45, "H6": 0.1, "H7": 0.07, "H8": 0.09, "C1": -0.04, "C2": 0.0, "C3": 0.52, "C4": 0.53, "C5": 0.0, "C6": 0.33}, "mean_basin_volumes_Å3": {"N": 12.2, "H": 5.2, "Cu": 10.6, "C": 9.9, "O": 16.2, "Cl": 5.3}}, "structure": {"cell": {"a": 7.564, "b": 7.759, "c": 7.763, "alpha": 106.01, "beta": 109.85, "gamma": 94.92}, "sites": [["N", "2i", 0.04, 0.8938, 0.7547], ["N", "2i", 0.1866, 0.2399, 0.1039], ["H", "2i", 0.0656, 0.6601, 0.2608], ["H", "2i", 0.112, 0.3323, 0.0565], ["H", "2i", 0.2103, 0.445, 0.6625], ["H", "2i", 0.3027, 0.0568, 0.8289], ["H", "2i", 0.3007, 0.2426, 0.0627], ["H", "2i", 0.3287, 0.9171, 0.5129], ["H", "2i", 0.3145, 0.4472, 0.3808], ["H", "2i", 0.3765, 0.2314, 0.369], ["Cu", "1a", 0, 0, 0], ["C", "2i", 0.0588, 0.7262, 0.4001], ["C", "2i", 0.0953, 0.3329, 0.5579], ["C", "2i", 0.1001, 0.246, 0.3781], ["C", "2i", 0.1906, 0.9482, 0.7153], ["C", "2i", 0.2052, 0.8683, 0.5394], ["C", "2i", 0.2584, 0.2998, 0.3172], ["O", "2i", 0.1662, 0.5928, -0.0052], ["O", "2i", 0.3167, 0.9045, 0.1613], ["O", "2i", 0.4456, 0.7109, 0.9605], ["O", "2i", 0.4648, 0.6733, 0.2596], ["Cl", "2i", 0.3498, 0.72, 0.0948]], "relaxed_in": "r²SCAN+rVV10", "starting_structure": "a measured one from the Crystallography Open Database"}, "ground_state": {"method": "r²SCAN+rVV10", "program": "our DFT code", "energy_above_hull_meV_per_atom": 565, "magnetic_order": "ferromagnetic", "kind_of_order_is_decided_in_this_method": false}, "notes_on_the_results": {"notes": ["The remaining notes are on the crystal's structure and ground state.", "Its volume ends 6% smaller than in the measured structure from which it began. The calculation leaves out thermal and zero-point expansion.", "The magnetic order is undecided, since the lowest states are too close to rank with confidence. The spins lie 7.6 Å or more apart and hardly couple, so they would be paramagnetic at all but the lowest temperatures."]}, "run_times": {"this_property": ["Our DFT code, r²SCAN+rVV10 single point with Bader charges (43 atoms, 120 k-points, spin-polarised): 1.7 min on 16 vCPUs (AMD EPYC)."]}}